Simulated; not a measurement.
{"formula": "CuScSnS3", "space_group": "P2_1/m", "property": "band gap", "method": {"name": "HSE06, without phonons or spin–orbit coupling, but for the values that name the coupling", "program": "dft", "known_error": "In our tests on 80 compounds of Cu or Ag, HSE06 missed the measured gap by 0.35 eV on average, and was usually too narrow."}, "notes": ["HSE06's band edges were sought on its k-mesh, at points where the ground state's bands lie at or near their edges, and where its own levels pointed to a narrower gap. So a place that symmetry doesn't fix is usually taken from those bands, and is only rough.", "The change that spin–orbit coupling makes to the gap is from HSE06 made self-consistent with it.", "Coordinates of k are in the reciprocal axes of the conventional cell."], "structure": {"cell": {"a": 3.849, "b": 9.764, "c": 6.662, "beta": 105.82}, "sites": [["Cu", "2e", 0.4496, 0.25, 0.9434], ["Sc", "2a", 0, 0, 0], ["Sn", "2e", 0.5986, 0.25, 0.5056], ["S", "2e", 0.0596, 0.25, 0.1491], ["S", "4f", 0.3795, 0.0578, 0.7375]], "relaxed_in": "r²SCAN", "starting_structure": "a calculated one from the Alexandria database"}, "values": {"band_gap_eV": 1.58, "gap_type": "indirect", "valence_top_at": "Γ", "conduction_bottom_at": "zone-boundary point k = (0.5, 0, 0)", "least_direct_gap_eV": 2.09, "least_direct_gap_at": "near k = (0.01, 0, −0.42)", "band_gap_with_spin_orbit_eV": 1.56, "least_direct_gap_with_spin_orbit_eV": 2.08}, "ground_state": {"method": "r²SCAN", "program": "dft", "energy_above_hull_meV_per_atom": 39, "band_gap_eV": 1.04, "band_gap_with_spin_orbit_eV": 1.02, "magnetic_order": "none"}, "run_times": {"this_property": ["HSE06 single point with band energies, 2 runs (12 atoms): 13 s (20 k-points, bands at 2 k-points) and 23 s (64 k-points, bands at 1 k-point) on 16 vCPUs (AMD EPYC).", "HSE06+SOC single point with band energies (12 atoms, 20 k-points, bands at 2 k-points): 86 s on 16 vCPUs (AMD EPYC).", "Together these used 33 vCPU-minutes."]}}